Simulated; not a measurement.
{"formula": "C24H20BNa", "space_group": "I-42m", "property": "Bader charges", "method": {"name": "r²SCAN+rVV10, with Bader's analysis of the density", "program": "our DFT code", "known_error": "In our tests on over 100 crystals, our DFT code's and VASP's mean charges of an element differed by 0.01 e in the median, and by about 0.3 e at most, in perchlorates, where our DFT code's match a calculation with all the electrons."}, "notes": ["Sites are numbered by element in the order of the structure's list, and are given only where an element's atoms differ by 0.05 e or more.", "A Bader charge is not an oxidation state: in a salt it's usually smaller, and in an alloy it also counts how the atoms share the space.", "Our own script averages the atoms' charges, and gives any maximum of the density on a bond between two like atoms of a non-metal or metalloid to those atoms.", "The remaining notes are on the crystal's structure and ground state.", "The gap in r²SCAN+rVV10 is typically 20 to 30% too narrow, by our tests."], "structure": {"cell": {"a": 11.332, "c": 7.126}, "sites": [["Na", "2a", 0, 0, 0], ["B", "2b", 0, 0, 0.5], ["C", "8i", 0.0804, 0.0804, 0.3584], ["C", "8i", 0.2149, 0.2149, 0.0976], ["C", "16j", 0.0402, 0.1891, 0.2876], ["C", "16j", 0.1063, 0.2557, 0.1613], ["H", "8i", 0.2337, 0.2337, 0.499], ["H", "16j", 0.0445, 0.2231, 0.6661], ["H", "16j", 0.0732, 0.3401, 0.1123]], "relaxed_in": "r²SCAN+rVV10", "starting_structure": "a measured one from the Crystallography Open Database"}, "values": {"mean_charges_e": {"Na": 0.91, "B": 1.99, "C": -0.15, "H": 0.04}, "charges_of_unlike_sites_e": {"C1": -0.5, "C2": -0.06, "C3": -0.11, "C4": -0.07}, "mean_basin_volumes_Å3": {"Na": 10.4, "B": 2.3, "C": 11.4, "H": 6.7}}, "ground_state": {"method": "r²SCAN+rVV10", "program": "our DFT code", "energy_above_hull_meV_per_atom": 142, "magnetic_order": "none"}, "notes_on_the_results": {"notes": ["The basins leave out 8% of the cell, where the density is under 0.001 electrons per bohr³.", "The remaining notes are on the crystal's structure and ground state.", "Its volume ends 7% smaller than in the measured structure from which it began. The calculation leaves out thermal and zero-point expansion."]}, "run_times": {"this_property": ["Our DFT code, r²SCAN+rVV10 single point with Bader charges (46 atoms, 96 k-points): 31 s on 16 vCPUs (AMD EPYC)."]}}